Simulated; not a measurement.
{"formula": "LiTlNiF6", "space_group": "P4_2nm", "property": "refractive index and optical absorption", "method": {"name": "r²SCAN+U by independent particles, moved to HSE06's gap, without excitons, local fields, phonons or spin–orbit coupling", "program": "dft", "known_error": "We have no test on magnets, and in our tests on 54 other crystals with direct gaps over 1.2 eV, it missed the refractive index measured below the gap by 3% on average."}, "notes": ["In a magnet one shift for all transitions is crude, and those within an ion's own shell, which colour many such crystals, are missing. If p, d or f levels of Tl form a band edge, spin–orbit coupling mixes them, which can brighten a weak or forbidden transition, though not one that parity forbids, and can shrink the spread between polarisations.", "The onsets share the error of HSE06's gap. In our tests on 44 magnetic insulators of 3d metals, HSE06 missed the measured gap, mostly an edge of absorption, by 0.7 eV on average, and was usually too wide.", "The remaining notes are on the crystal's structure and ground state.", "In our tests on five chlorides and bromides, the gap in r²SCAN with a U was up to 1.5 eV too narrow. We have tested no fluoride, whose gap may be several eV too narrow.", "r²SCAN+U can choose the wrong magnetic order, or give one to a crystal that really has none."], "caution": "Some of these results are doubtful; see the notes after them.", "structure": {"cell": {"a": 4.814, "c": 9.574}, "sites": [["Li", "2a", 0, 0, 0], ["Tl", "2a", 0, 0, 0.3331], ["Ni", "2a", 0, 0, 0.6673], ["F", "4c", 0.1826, 0.1826, 0.8319], ["F", "4c", 0.1991, 0.1991, 0.5119], ["F", "4c", 0.2053, 0.2053, 0.1594]], "relaxed_in": "r²SCAN+U (U = 2.4 eV on Ni)", "starting_structure": "a calculated one from the Alexandria database"}, "values": {"refractive_index_at_long_wavelengths": 1.6, "electronic_permittivity": 2.55, "refractive_index_at_589_nm": 1.62, "refractive_index_at_589_nm_by_polarisation": {"across c": 1.61, "along c": 1.65}, "birefringence_at_long_wavelengths": 0.043, "birefringence_at_589_nm": 0.046, "abbe_number": 35, "onset_of_direct_absorption_at_1_per_μm_eV": 4.33, "onset_above_band_gap_eV": 0.51, "onset_of_direct_absorption_at_10_per_μm_eV": 4.98, "direct_absorption_at_589_nm_per_μm": 0, "efficiency_of_an_ideal_solar_cell_0.5_μm_thick_by_direct_absorption_percent": 0.0}, "ground_state": {"method": "r²SCAN+U", "program": "dft", "energy_above_hull_meV_per_atom": 27, "magnetic_order": "antiferromagnetic"}, "notes_on_the_results": {"notes": ["Every transition is moved up by 0.92 eV, which makes the least direct gap 3.83 eV, as in HSE06. That is also its band gap, to within 0.02 eV.", "The transition across r²SCAN+U's least direct gap is weak: its Kane energy 2|p|²/m is 0.05 eV, as a mean over polarisations (0.02 across c and 0.12 along c). That is summed over the 4 transitions within about 0.03 eV of the lowest. The first transition at that point whose mean Kane energy is 1 eV or more lies 1.55 eV higher.", "Direct absorption that is under 1 per μm, but can still matter in a thick piece, begins at the least direct gap of 3.83 eV.", "Some polarisation reaches 1 per μm at 4.26 eV, and at 4.36 eV all of them do, a spread of 0.11 eV. By axis, it is first reached at 4.36 eV across c and 4.26 eV along c.", "Up to 11 eV, the mean ε₂, smoothed by 0.1 eV, has 5 peaks, of which the lowest in energy and the most prominent are 1.0 at 5.3 eV, 1.5 at 6.9 eV, 1.7 at 7.8 eV and 1.4 at 8.8 eV.", "The order of its spins splits polarisations that the given structure makes alike, so the spread of the onsets is unsure, and the birefringence may owe something to that order."]}, "run_times": {"this_property": ["HSE06 single point with band energies (36 atoms, 45 k-points, bands at 7 k-points, spin-polarised): 2.0 min on 32 vCPUs (AMD EPYC).", "r²SCAN+U single point with independent-particle optics (36 atoms, 96 k-points, 271 bands, k·p interpolation between the k-points, spin-polarised): 3.7 min on 16 vCPUs (AMD EPYC).", "r²SCAN+U single point with independent-particle optics (36 atoms, 96 k-points, 1 k-point for the optics, 74 empty bands, spin-polarised): 1.7 min on 16 vCPUs (AMD EPYC).", "Together these used 2.5 vCPU-hours."]}}